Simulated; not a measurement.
{"formula": "CeIn3Cl6", "space_group": "P2_1/c", "property": "orbital make-up of the electronic states", "method": {"name": "r²SCAN+U (U = 1 eV on Ce), with Löwdin's projections of the states", "program": "dft", "known_error": "We haven't tested it with a U on an f shell, and without a U another choice of orbitals often changes a share by 10 to 60% of itself, and typically moves a centre by 0.1 eV, or by 0.3 for an early metal's d and 0.7 for a metal's p."}, "notes": ["The DFT code projects the states on free atoms' orbitals, made orthogonal by Löwdin's method, and our own script averages over energy, so counts and shares are approximate.", "A shell's centre is the mean energy of the middle 80% of its filled states, over all its element's atoms, and its marks are the means around their 10% and 90% points. Its count includes its share of the bonds, so a formally empty shell has one too.", "Energies are from the valence-band top, and states are counted down to −12 eV, or −17 for Ce 5d, In 5s, In 5p and Cl 3p. A shell may have gaps between its marks, so its centre is a mean and needn't be a level. Weight in a distant band can pull a mark far out, and the centre too.", "The U lowers the filled states of the shell that it acts on and raises the empty ones, so these figures depend on its size.", "The shares of the highest filled and the lowest empty state are means over any states that are degenerate with them. Those within 0.3 eV can differ, since a flatter band nearby can outweigh that state.", "The rest of the states lies in shells that aren't named, such as most elements' outer s, or in no orbital, as between the atoms. Most metals' empty p shells aren't projected on, so their neighbours' counts and shares take in part of that weight.", "The d shell of Ce is wide enough to take in part of the neighbours' states, so its weight in the filled states can be too high.", "These states are calculated without spin–orbit coupling, which would split Ce 4f and In 5p.", "The remaining notes are on the crystal's structure and ground state.", "In our tests on UO₂, CeO₂ and CeF₃, the gap in r²SCAN+U was about 1 to 3 eV too narrow (against the measured gaps in Chen and Kaltsoyannis, J. Phys. Chem. C 126, 11426, 2022; Lukens et al., Chemical Science, 2023; and Itoh et al., Journal of Luminescence, 2009).", "r²SCAN+U can choose the wrong magnetic order, or give one to a crystal that really has none."], "caution": "The crystal's structure or ground state is in some doubt; see the notes after the results.", "values": {"filled_shells": {"Ce 5d": {"electrons_per_atom": 1.5, "centre_eV": null, "lower_mark_eV": null, "upper_mark_eV": -2.2}, "Ce 4f": {"electrons_per_atom": 1.2, "centre_eV": -0.18, "lower_mark_eV": -2.4, "upper_mark_eV": 0.0}, "In 5s": {"electrons_per_atom": 1.9, "centre_eV": -2.5, "lower_mark_eV": -4.9, "upper_mark_eV": -0.8}, "In 5p": {"electrons_per_atom": 0.7, "centre_eV": null, "lower_mark_eV": null, "upper_mark_eV": -2.2}, "Cl 3p": {"electrons_per_atom": 5.4, "centre_eV": -3.1, "lower_mark_eV": -4.3, "upper_mark_eV": -2.0}}, "shares_within_0.3_eV_of_the_valence_band_top_percent": {"Ce 4f": 100}, "shares_within_0.3_eV_of_the_conduction_band_bottom_percent": {"Ce 4f": 95, "Cl 3p": 3, "In 5p": 1, "the rest": 1}, "shares_of_the_highest_filled_state_percent": {"Ce 4f": 99, "In 5s": 1}, "shares_of_the_lowest_empty_state_percent": {"Ce 4f": 92, "In 5p": 4, "Cl 3p": 2, "the rest": 1}, "other_spins_edge_below_the_valence_band_top_eV": 0.62, "other_spins_edge_above_the_conduction_band_bottom_eV": 0.56, "top_and_bottom_have_opposite_spins": false}, "structure": {"cell": {"a": 7.308, "b": 8.44, "c": 12.306, "beta": 120.59}, "sites": [["Ce", "2a", 0, 0, 0], ["In", "2d", 0.5, 0, 0.5], ["In", "4e", 0.2984, 0.0733, 0.765], ["Cl", "4e", 0.0808, 0.0709, 0.2407], ["Cl", "4e", 0.2382, 0.726, 0.0837], ["Cl", "4e", 0.3641, 0.1554, 0.0388]], "relaxed_in": "r²SCAN+U (U = 1 eV on Ce)", "starting_structure": "a calculated one from the Alexandria database"}, "ground_state": {"method": "r²SCAN+U", "program": "dft", "energy_above_hull_meV_per_atom": 41, "magnetic_order": "ferromagnetic", "kind_of_order_is_decided_in_this_method": false}, "notes_on_the_results": {"notes": ["Part of Ce 5d lies far down, among the s bands, which pull its lower mark down to −15.3 eV, and can pull its centre too, which comes out at −5.12 eV, so neither is given as a value.", "Part of In 5p lies far down, among the s bands, which pull its lower mark down to −15.1 eV, and can pull its centre too, which comes out at −4.94 eV, so neither is given as a value.", "The remaining notes are on the crystal's structure and ground state.", "The magnetic order is undecided, since the lowest states are too close to rank with confidence. The spins lie 7.3 Å or more apart and hardly couple, so they would be paramagnetic at all but the lowest temperatures.", "The electrons with a U may settle in several states, and this is the lowest that a search found in this cell."]}, "run_times": {"this_property": ["r²SCAN+U single point with density of states (20 atoms, 36 k-points, 336-point k-mesh for the density of states, spin-polarised): 4.8 min on 16 vCPUs (Intel Xeon)."]}}